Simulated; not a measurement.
{"formula": "Y2HfS5", "space_group": "Cmcm", "property": "spin–orbit splittings at the band edges", "method": {"name": "r²SCAN with spin–orbit coupling", "program": "dft", "known_error": "In our tests on 11 semiconductors with no atom heavier than tellurium, r²SCAN's split-off energies were typically 5% under the measured ones (in Carrier and Wei, arXiv:cond-mat/0403409), while its gaps are usually too narrow, and its spin splittings have had only one test against measurement (Sakano et al., arXiv:1205.3005)."}, "notes": ["The bands, and so the gap, were made self-consistent with spin–orbit coupling, with no atom moved.", "The crystal has an inversion, which with time reversal keeps every level twofold, so no band's spins are split.", "Coordinates of k are in the reciprocal axes of the conventional cell.", "The remaining notes are on the crystal's structure and ground state.", "The gap in r²SCAN+rVV10 is typically 20 to 30% too narrow, by our tests."], "values": {"r²SCAN_gap_without_the_coupling_eV": 2.16, "r²SCAN_gap_with_the_coupling_eV": 2.15, "valence_top_at": "Γ", "conduction_bottom_at": "near k = (0.14, 1, 0)", "valence_spin_splitting_meV": 0, "valence_spin_splitting_coefficient_α_eV_Å": 0, "conduction_spin_splitting_meV": 0, "conduction_spin_splitting_coefficient_α_eV_Å": 0}, "structure": {"cell": {"a": 5.177, "b": 12.996, "c": 12.648}, "sites": [["Y", "8f", 0, 0.1456, 0.0621], ["Hf", "4c", 0, 0.8082, 0.25], ["S", "4c", 0, 0.2659, 0.25], ["S", "8f", 0, 0.0493, 0.6231], ["S", "8f", 0, 0.31, 0.5842]], "relaxed_in": "r²SCAN+rVV10", "starting_structure": "a calculated one from the Alexandria database"}, "ground_state": {"method": "r²SCAN+rVV10", "program": "dft", "energy_above_hull_meV_per_atom": 116, "magnetic_order": "none"}, "notes_on_the_results": {"notes": ["Without the coupling, neither edge is a threefold level that lies clear of the other bands, so no split-off energy is given.", "The remaining notes are on the crystal's structure and ground state.", "The crystal lies 116 meV per atom above another structure of this formula, a measured one (COD 2106527) in space group Pnma."]}, "run_times": {"this_property": ["r²SCAN single point, 2 runs (16 atoms): 7 s (24 k-points) and 11 s (80 k-points) on 4 vCPUs (AMD EPYC).", "r²SCAN single point with band energies (16 atoms, 24 k-points, bands at 50 k-points): 13 s on 16 vCPUs (AMD EPYC).", "r²SCAN single point with band energies (16 atoms, 24 k-points, bands at 11 k-points): 10 s on 4 vCPUs (AMD EPYC).", "r²SCAN+SOC single point with band energies (16 atoms, 24 k-points, with a search for the band edges over many further k-points): 13 s on 16 vCPUs (AMD EPYC).", "Together these used 8.8 vCPU-minutes."]}}